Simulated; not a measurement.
{"material": "amorphous MgZnO₂ on Si", "family": "amorphous insulators on silicon, germanium and other cubic channels", "design": {"channel": "Si", "host": "Zn", "guest": "Mg", "share": 0.5, "nitrogen": 0}, "what": "one cell of amorphous MgZnO₂", "formula": "Mg34Zn34O68", "method": "Quenched from the melt with the learned potential PET-MAD, which also gave the vibrations, and relaxed with its cell in r²SCAN (our DFT code). The gap with vibrations is from one snapshot, so its difference from the gap at rest is noisy. A gap is at Γ. It passes over one filled level for every 20 anions, and up to as many empty ones that are spread over fewer than ten atoms. The optical permittivity is from r²SCAN in VASP.", "check_against_measurements": {"summary": "This method failed its check, against internal photoemission from one group on 12 channels and photoemission from seven groups on silicon. Between channels, a change in the insulator's conduction edge over the channel's valence edge was 0.68 eV off (root mean square), where 0.5 was allowed and predicting no change gives 0.70. A change of insulator was 0.69 eV off for electrons, against 0.64, and 0.87 for holes, against 0.92. Without silica, both were about twice as far off as predicting no change. Against internal photoemission, the conduction edges of insulators other than silica lay 0.5 eV too low on silicon, on average, and 0.5 eV too high on germanium. Barriers for holes were 0.7 eV too high on average, and Al₂O₃'s and HfO₂'s on silicon 0.9 to 2.3 eV too high. Nine of the alloy channels weren't compared, SiGe among them. The channel's gap, which the barrier for electrons subtracts, is unchecked, as are the density, the permittivity and the bonds.", "properties": {}}, "caveats": ["By our own rule, a cell is partly crystallised if its cations' strongest Bragg peak is over half a perfect crystal's. Glassy ones have 0.15 to 0.4 of it, and some lie between.", "The hybrid's gaps of these glasses can miss those of real films by about 2 eV either way. Silica's is 9.9 eV against a measured 8.9 (Afanas'ev and Stesmans, 2000)."], "quench_ps": 15.0, "partly_crystallised": false, "density_g_cm3": 4.124, "optical_permittivity_zz": 3.512, "gap_ev": {"r2scan": 1.948, "hse06": 3.073, "dielectric_dependent_pbe0": 4.127, "dielectric_dependent_pbe0_with_vibrations": 3.842}, "cations": {"Mg": {"anions_around": 4.441, "median_bond_angstrom": 2.008}, "Zn": {"anions_around": 3.912, "median_bond_angstrom": 1.972}}, "largest_force_left_ev_angstrom": 0.027, "structure_from_learned_potential": {"lattice_angstrom": [[11.875, 0.0, 0.0], [0.0, 11.875, 0.0], [0.0, 0.0, 11.875]], "sites_fractional": [["Zn", 0.3405, 0.8948, 0.2116], ["Zn", 0.8108, 0.211, 0.4272], ["Mg", 0.6044, 0.6598, 0.043], ["O", 0.2602, 0.8761, 0.5676], ["Zn", 0.5902, 0.0229, 0.7882], ["Mg", 0.8952, 0.6325, 0.2289], ["Zn", 0.1591, 0.5054, 0.7141], ["O", 0.7204, 0.092, 0.5027], ["O", 0.8212, 0.212, 0.2607], ["O", 0.7223, 0.1314, 0.0259], ["Mg", 0.9848, 0.885, 0.2936], ["O", 0.9347, 0.2759, 0.9219], ["O", 0.3888, 0.4406, 0.0601], ["Zn", 0.561, 0.6802, 0.5184], ["Mg", 0.3167, 0.4682, 0.9161], ["Mg", 0.7902, 0.8983, 0.8622], ["O", 0.9168, 0.5167, 0.9453], ["Mg", 0.7013, 0.1271, 0.187], ["Zn", 0.7554, 0.4546, 0.0905], ["O", 0.0839, 0.6324, 0.8045], ["Zn", 0.2994, 0.3709, 0.3133], ["Mg", 0.4472, 0.5212, 0.6784], ["O", 0.1638, 0.6489, 0.4712], ["Zn", 0.612, 0.8659, 0.3128], ["O", 0.8802, 0.5668, 0.384], ["Mg", 0.1688, 0.2373, 0.1356], ["Mg", 0.0076, 0.0762, 0.7462], ["Mg", 0.8262, 0.6598, 0.9532], ["O", 0.6284, 0.7028, 0.3592], ["Zn", 0.9866, 0.0865, 0.5296], ["O", 0.0012, 0.9538, 0.6325], ["O", 0.858, 0.7851, 0.2889], ["O", 0.4898, 0.9738, 0.6661], ["O", 0.9539, 0.9708, 0.1522], ["Zn", 0.4915, 0.8645, 0.0436], ["O", 0.3648, 0.2172, 0.6939], ["O", 0.7177, 0.9745, 0.2539], ["O", 0.1075, 0.3834, 0.0673], ["Zn", 0.6592, 0.5852, 0.259], ["Mg", 0.9332, 0.3472, 0.606], ["O", 0.4463, 0.1776, 0.4606], ["Zn", 0.3807, 0.274, 0.0557], ["O", 0.827, 0.752, 0.7722], ["Zn", 0.6052, 0.3221, 0.334], ["O", 0.1348, 0.8497, 0.9835], ["O", 0.2596, 0.3334, 0.4921], ["Mg", 0.7925, 0.9656, 0.4033], ["Mg", 0.2869, 0.1683, 0.8304], ["O", 0.7535, 0.8508, 0.5116], ["O", 0.2959, 0.5454, 0.632], ["Zn", 0.757, 0.1379, 0.6696], ["Mg", 0.3659, 0.6267, 0.0834], ["O", 0.2286, 0.6126, 0.9864], ["O", 0.8086, 0.4185, 0.6934], ["O", 0.7345, 0.9697, 0.7185], ["Mg", 0.455, 0.7034, 0.296], ["Mg", 0.6288, 0.2258, 0.935], ["Mg", 0.4019, 0.142, 0.2976], ["O", 0.0631, 0.6518, 0.2008], ["Mg", 0.102, 0.2764, 0.8951], ["Zn", 0.1996, 0.4869, 0.4972], ["Mg", 0.2937, 0.7038, 0.5787], ["O", 0.8352, 0.8203, 0.0025], ["Mg", 0.633, 0.9386, 0.5775], ["O", 0.9037, 0.4522, 0.1861], ["O", 0.4999, 0.8369, 0.2015], ["O", 0.9426, 0.0204, 0.3857], ["Mg", 0.2218, 0.9967, 0.9818], ["O", 0.7522, 0.6251, 0.1178], ["O", 0.3099, 0.7595, 0.7579], ["Mg", 0.093, 0.8471, 0.5348], ["Zn", 0.5854, 0.1004, 0.4102], ["O", 0.3217, 0.2484, 0.2018], ["Mg", 0.8562, 0.4031, 0.3409], ["Mg", 0.1705, 0.7149, 0.3242], ["O", 0.1502, 0.4234, 0.3255], ["Mg", 0.8089, 0.8763, 0.1568], ["Mg", 0.8359, 0.4009, 0.8507], ["O", 0.3124, 0.0078, 0.8428], ["O", 0.5301, 0.6667, 0.6945], ["O", 0.3224, 0.0009, 0.3302], ["Zn", 0.8604, 0.1352, 0.9562], ["O", 0.9476, 0.3042, 0.4453], ["O", 0.5749, 0.9384, 0.9241], ["O", 0.6729, 0.616, 0.8931], ["O", 0.4529, 0.4083, 0.3433], ["Mg", 0.4899, 0.446, 0.1871], ["Zn", 0.0798, 0.4851, 0.198], ["Mg", 0.9489, 0.1119, 0.2459], ["O", 0.4625, 0.7152, 0.977], ["O", 0.9102, 0.1803, 0.6513], ["O", 0.4601, 0.2045, 0.9392], ["O", 0.4141, 0.725, 0.4573], ["Zn", 0.326, 0.9184, 0.7109], ["Mg", 0.8606, 0.862, 0.6352], ["O", 0.5061, 0.6057, 0.1726], ["O", 0.1355, 0.1841, 0.7573], ["Zn", 0.5043, 0.2961, 0.7341], ["Zn", 0.9636, 0.6786, 0.7184], ["Zn", 0.1568, 0.7286, 0.0931], ["Zn", 0.697, 0.4452, 0.5743], ["O", 0.5638, 0.1764, 0.2645], ["O", 0.4538, 0.4415, 0.8234], ["Zn", 0.4555, 0.7276, 0.8201], ["Zn", 0.427, 0.3395, 0.4992], ["Zn", 0.0009, 0.5901, 0.4921], ["Zn", 0.4308, 0.1046, 0.5992], ["O", 0.5386, 0.9434, 0.4388], ["O", 0.6526, 0.428, 0.2137], ["Zn", 0.2107, 0.2225, 0.6129], ["O", 0.2048, 0.1717, 0.9853], ["Zn", 0.1954, 0.7364, 0.8656], ["O", 0.2918, 0.7293, 0.2069], ["Zn", 0.3797, 0.8993, 0.4558], ["Zn", 0.4433, 0.0431, 0.9463], ["O", 0.6988, 0.3772, 0.9522], ["Mg", 0.6959, 0.6539, 0.7265], ["Mg", 0.1637, 0.0353, 0.3647], ["Zn", 0.9442, 0.3719, 0.0532], ["O", 0.6295, 0.1874, 0.7687], ["O", 0.1018, 0.1641, 0.263], ["Zn", 0.592, 0.4781, 0.8859], ["O", 0.7209, 0.3559, 0.4385], ["O", 0.1233, 0.8677, 0.3674], ["Mg", 0.1021, 0.2724, 0.3974], ["O", 0.533, 0.4007, 0.6059], ["Mg", 0.0861, 0.5238, 0.938], ["O", 0.052, 0.4671, 0.596], ["Mg", 0.7917, 0.7028, 0.443], ["O", 0.3575, 0.9705, 0.0687], ["O", 0.1387, 0.1354, 0.4951], ["O", 0.9597, 0.7347, 0.5667], ["O", 0.7028, 0.612, 0.5644], ["O", 0.9289, 0.0111, 0.8805], ["O", 0.1791, 0.4147, 0.8478], ["Zn", 0.9812, 0.9095, 0.0026]]}, "structure_after_r2scan": {"lattice_angstrom": [[12.031, -0.15, 0.036], [-0.15, 11.652, -0.101], [0.036, -0.101, 11.885]], "sites_fractional": [["Zn", 0.3403, 0.8941, 0.2157], ["Zn", 0.8095, 0.2055, 0.4235], ["Mg", 0.6009, 0.6565, 0.0414], ["O", 0.2625, 0.8777, 0.5677], ["Zn", 0.5925, 0.0205, 0.7892], ["Mg", 0.8936, 0.6301, 0.2317], ["Zn", 0.1607, 0.5073, 0.714], ["O", 0.7203, 0.0893, 0.5038], ["O", 0.8247, 0.212, 0.2556], ["O", 0.716, 0.121, 0.0189], ["Mg", 0.9855, 0.8838, 0.2961], ["O", 0.9339, 0.2758, 0.9203], ["O", 0.377, 0.4395, 0.058], ["Zn", 0.5626, 0.6812, 0.5197], ["Mg", 0.3174, 0.4756, 0.912], ["Mg", 0.8057, 0.8984, 0.8567], ["O", 0.9192, 0.5199, 0.9424], ["Mg", 0.7023, 0.1239, 0.1839], ["Zn", 0.7523, 0.4508, 0.0911], ["O", 0.0888, 0.6383, 0.8025], ["Zn", 0.3006, 0.373, 0.3194], ["Mg", 0.4505, 0.5306, 0.6837], ["O", 0.1658, 0.6502, 0.4743], ["Zn", 0.6097, 0.8634, 0.3101], ["O", 0.8834, 0.5634, 0.3859], ["Mg", 0.1709, 0.2482, 0.1442], ["Mg", 0.009, 0.0794, 0.7469], ["Mg", 0.8238, 0.6579, 0.955], ["O", 0.6265, 0.6994, 0.3591], ["Zn", 0.9844, 0.0861, 0.5296], ["O", 0.0036, 0.9542, 0.633], ["O", 0.8558, 0.7843, 0.2932], ["O", 0.4908, 0.9762, 0.6647], ["O", 0.9551, 0.9678, 0.1554], ["Zn", 0.4799, 0.8574, 0.0463], ["O", 0.3632, 0.2175, 0.6911], ["O", 0.7185, 0.9702, 0.251], ["O", 0.102, 0.3846, 0.0674], ["Zn", 0.6506, 0.5811, 0.2546], ["Mg", 0.9335, 0.3457, 0.6043], ["O", 0.4514, 0.1812, 0.4598], ["Zn", 0.3664, 0.2696, 0.0455], ["O", 0.8321, 0.7533, 0.7679], ["Zn", 0.6021, 0.3241, 0.3339], ["O", 0.1341, 0.8513, 0.9879], ["O", 0.262, 0.3359, 0.4889], ["Mg", 0.791, 0.9563, 0.4], ["Mg", 0.2846, 0.1711, 0.8274], ["O", 0.753, 0.8467, 0.5146], ["O", 0.2999, 0.5452, 0.6346], ["Zn", 0.7577, 0.1422, 0.671], ["Mg", 0.3631, 0.6217, 0.0859], ["O", 0.227, 0.6175, 0.9879], ["O", 0.8091, 0.4134, 0.6907], ["O", 0.7358, 0.971, 0.7228], ["Mg", 0.4526, 0.6978, 0.2985], ["Mg", 0.626, 0.2235, 0.9347], ["Mg", 0.4069, 0.1443, 0.296], ["O", 0.06, 0.6564, 0.2034], ["Mg", 0.1028, 0.28, 0.9013], ["Zn", 0.2039, 0.4899, 0.4992], ["Mg", 0.2978, 0.7058, 0.5827], ["O", 0.8351, 0.8217, 0.0], ["Mg", 0.6352, 0.9393, 0.5782], ["O", 0.898, 0.4547, 0.1842], ["O", 0.4952, 0.8357, 0.2034], ["O", 0.9373, 0.0211, 0.3865], ["Mg", 0.2202, 0.0005, 0.9868], ["O", 0.748, 0.6257, 0.1172], ["O", 0.3186, 0.762, 0.7606], ["Mg", 0.0972, 0.847, 0.5373], ["Zn", 0.5876, 0.1012, 0.411], ["O", 0.3272, 0.252, 0.2033], ["Mg", 0.8571, 0.3976, 0.3379], ["Mg", 0.1696, 0.715, 0.327], ["O", 0.1515, 0.4217, 0.3198], ["Mg", 0.8107, 0.8705, 0.1573], ["Mg", 0.8362, 0.3996, 0.8483], ["O", 0.3017, 0.0091, 0.8438], ["O", 0.5353, 0.6802, 0.6953], ["O", 0.3256, 0.0022, 0.3351], ["Zn", 0.8565, 0.1348, 0.9556], ["O", 0.9461, 0.3009, 0.4432], ["O", 0.5409, 0.9137, 0.9015], ["O", 0.6747, 0.6169, 0.8908], ["O", 0.4543, 0.4134, 0.346], ["Mg", 0.4804, 0.4356, 0.183], ["Zn", 0.0792, 0.489, 0.1983], ["Mg", 0.9515, 0.1124, 0.2475], ["O", 0.4608, 0.7045, 0.9764], ["O", 0.9113, 0.1798, 0.6532], ["O", 0.4611, 0.2003, 0.9377], ["O", 0.4158, 0.7222, 0.4601], ["Zn", 0.3267, 0.9217, 0.7109], ["Mg", 0.8643, 0.8594, 0.6308], ["O", 0.5028, 0.6003, 0.1722], ["O", 0.136, 0.1881, 0.7608], ["Zn", 0.5043, 0.297, 0.7338], ["Zn", 0.9685, 0.6812, 0.7202], ["Zn", 0.1596, 0.731, 0.0966], ["Zn", 0.698, 0.4409, 0.5732], ["O", 0.5672, 0.1716, 0.2637], ["O", 0.4545, 0.4424, 0.8241], ["Zn", 0.4696, 0.7599, 0.8224], ["Zn", 0.428, 0.345, 0.5016], ["Zn", 0.0026, 0.5868, 0.4932], ["Zn", 0.4335, 0.1055, 0.5964], ["O", 0.5418, 0.941, 0.4396], ["O", 0.6421, 0.4208, 0.2045], ["Zn", 0.2114, 0.2251, 0.6145], ["O", 0.2125, 0.1811, 0.9901], ["Zn", 0.204, 0.7423, 0.8676], ["O", 0.2906, 0.7249, 0.2114], ["Zn", 0.3843, 0.8987, 0.4579], ["Zn", 0.4351, 0.0371, 0.9396], ["O", 0.6997, 0.3764, 0.9493], ["Mg", 0.6966, 0.6586, 0.7247], ["Mg", 0.1696, 0.0379, 0.3672], ["Zn", 0.9415, 0.3771, 0.05], ["O", 0.6282, 0.1884, 0.7674], ["O", 0.1051, 0.1629, 0.2654], ["Zn", 0.5936, 0.4759, 0.8836], ["O", 0.7212, 0.3518, 0.4344], ["O", 0.1223, 0.87, 0.3695], ["Mg", 0.1012, 0.2746, 0.4002], ["O", 0.5338, 0.4056, 0.6089], ["Mg", 0.0865, 0.5307, 0.9354], ["O", 0.0561, 0.4639, 0.5947], ["Mg", 0.7891, 0.696, 0.4433], ["O", 0.354, 0.9685, 0.0705], ["O", 0.1362, 0.1383, 0.4972], ["O", 0.9636, 0.733, 0.5676], ["O", 0.7012, 0.6088, 0.5641], ["O", 0.9352, 0.0128, 0.883], ["O", 0.179, 0.4191, 0.8485], ["Zn", 0.9832, 0.9091, 0.0048]]}, "run_times": ["r²SCAN and HSE06 on the channel's crystal in our DFT code (8 atoms): 26 s on 16 vCPUs (Intel Xeon).", "melt, quench and vibrations of the glass with PET-MAD, 6 runs (136 atoms): 1,378 to 4,436 s each on 4 vCPUs (AMD EPYC, Intel Xeon).", "r²SCAN relaxation of the glass in our DFT code, 6 runs (136 atoms): 295 to 636 s each on 16 vCPUs (AMD EPYC, Intel Xeon).", "levels of the glass in our DFT code, once with HSE06 and twice with dielectric-dependent PBE0, 6 runs (136 atoms): 418 to 1,185 s each on 16 vCPUs (AMD EPYC, Intel Xeon).", "melt and quench of the insulator on the channel with PET-MAD, 10 runs (256 atoms): 845 to 4,415 s each on 16 vCPUs (AMD EPYC, Intel Xeon).", "r²SCAN relaxation of the stack in our DFT code, 10 runs (256 atoms): 125 to 517 s each on 16 vCPUs (AMD EPYC, Intel Xeon)."]}